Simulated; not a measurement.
{"formula": "C8H7NO4", "space_group": "P2_1/c", "property": "Bader charges", "method": {"name": "r²SCAN+rVV10, with Bader's analysis of the density", "program": "our DFT code", "known_error": "In our tests on over 100 crystals, our DFT code's and VASP's mean charges of an element differed by 0.01 e in the median, and by about 0.3 e at most, in perchlorates, where our DFT code's match a calculation with all the electrons."}, "notes": ["Sites are numbered by element in the order of the structure's list, and are given only where an element's atoms differ by 0.05 e or more.", "A Bader charge is not an oxidation state: in a salt it's usually smaller, and in an alloy it also counts how the atoms share the space.", "Our own script averages the atoms' charges, and gives any maximum of the density on a bond between two like atoms of a non-metal or metalloid to those atoms.", "The remaining notes are on the crystal's structure and ground state.", "In a crystal of molecules, the gap in r²SCAN+rVV10 was typically 35 to 45% narrower than by G₀W₀ in our tests."], "structure": {"cell": {"a": 7.075, "b": 11.642, "c": 9.422, "beta": 99.36}, "sites": [["C", "4e", 0.0007, 0.0956, 0.2384], ["C", "4e", 0.1353, 0.1334, 0.3673], ["C", "4e", 0.1827, 0.249, 0.392], ["C", "4e", 0.1994, 0.6501, 0.4733], ["C", "4e", 0.214, 0.0499, 0.4648], ["C", "4e", 0.3101, 0.2187, 0.0135], ["C", "4e", 0.34, 0.0847, 0.5855], ["C", "4e", 0.391, 0.1991, 0.6115], ["H", "4e", 0.1186, 0.1864, 0.8168], ["H", "4e", 0.1251, 0.597, 0.5419], ["H", "4e", 0.1773, 0.5397, 0.9461], ["H", "4e", 0.2473, 0.7301, 0.5265], ["H", "4e", 0.3196, 0.6026, 0.4436], ["H", "4e", 0.3454, 0.1289, 0.0329], ["H", "4e", 0.4904, 0.223, 0.7066], ["O", "4e", 0.0408, 0.0043, 0.7879], ["O", "4e", 0.0696, 0.6828, 0.3452], ["O", "4e", 0.3785, 0.6029, 0.1643], ["O", "4e", 0.4731, 0.5303, 0.7014], ["N", "4e", 0.4207, 0.5018, 0.1899]], "relaxed_in": "r²SCAN+rVV10", "starting_structure": "a measured one from the Crystallography Open Database"}, "values": {"mean_charges_e": {"C": 0.29, "H": 0.1, "O": -0.85, "N": 0.36}, "charges_of_unlike_sites_e": {"C1": 1.66, "C2": 0.0, "C3": -0.02, "C4": 0.4, "C5": 0.01, "C6": 0.01, "C7": 0.23, "C8": 0.0, "H1": 0.14, "H2": 0.09, "H3": 0.13, "H4": 0.07, "H5": 0.07, "H6": 0.1, "H7": 0.13, "O1": -1.24, "O2": -1.15, "O3": -0.5, "O4": -0.49}, "mean_basin_volumes_Å3": {"C": 9.5, "H": 6.0, "O": 15.9, "N": 6.8}}, "ground_state": {"method": "r²SCAN+rVV10", "program": "our DFT code", "energy_above_hull_meV_per_atom": 386, "magnetic_order": "none"}, "notes_on_the_results": {"notes": ["The remaining notes are on the crystal's structure and ground state.", "Its volume ends 9% smaller than in the measured structure from which it began. The calculation leaves out thermal and zero-point expansion."]}, "run_times": {"this_property": ["Our DFT code, r²SCAN+rVV10 single point with Bader charges (80 atoms, 48 k-points): 58 s on 16 vCPUs (Intel Xeon)."]}}